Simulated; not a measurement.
{"formula": "Ca3Pt8As", "space_group": "R3m", "property": "optical response and colour of a metal", "method": {"name": "r²SCAN", "program": "dft", "known_error": "In our tests on 21 metals, its reflectance near 633 nm missed the measured one by 4 percentage points in the median, but by 19 to 28 in copper, TiN and AuAl₂, and in an earlier test by 38 in VN."}, "notes": ["The spectrum is that of independent particles, without local fields or spin–orbit coupling. The free electrons' damping isn't calculated, but taken as 0.1 eV. The transitions between bands are smeared by 0.1 eV, and their lifetimes, which would smooth peaks and dips, are left out.", "A reflectance is a flat surface's at normal incidence, and the colour is that of its mirror reflection in daylight. They and ε are means over polarisations. The film is free-standing and has that mean ε, and the sunlight is AM1.5G. The sphere is far smaller than the wavelength, and a value for a range is a mean over photon energy. The dip is the lowest clear local minimum from 390 to 750 nm, and its place is only rough.", "The lowest plasmon is taken as the first energy at which ε₁ rises through zero with an ε₂ under 2, or under 5 if that zero is sharp."], "values": {"unscreened_plasma_energy_of_free_electrons_eV": 2.94, "least_unscreened_plasma_energy_over_polarisations_eV": 2.71, "polarisation_of_plasmon_and_onset": "across c", "lowest_plasmon_eV": null, "interband_onset_eV": null, "reflectance_percent": {"450 nm": 54, "550 nm": 56, "633 nm": 55, "650 nm": 56}, "permittivity_at_633_nm": {"ε1": -0.99, "ε2": 20}, "dip_in_reflectance": {"wavelength_nm": 580, "reflectance_percent": 53}, "interband_ε2": {"0.5 eV": 98, "0.75 eV": 63, "1 eV": 41, "1.25 eV": 24, "1.5 eV": 21, "2 eV": 20, "3 eV": 12, "5 eV": 6.1}, "plasmonic_quality_−ε1/ε2_at_633_nm": 0.05, "colour_CIELAB": {"L*": 79, "a*": -2, "b*": 1, "C*": 3}, "sunlight_absorbed_by_an_opaque_piece_percent": 40, "daylight_through_a_10_nm_film_percent": 22, "width_of_hyperbolic_range_eV": 0.0, "absorption_of_a_small_sphere_in_water_um2_per_um3": {"400 to 700 nm": 16, "700 to 1350 nm": 5.4}, "mean_interband_ε2_from_800_to_2500_nm": 45}, "structure": {"cell": {"a": 5.431, "c": 26.601}, "sites": [["Ca", "3a", 0, 0, 0], ["Ca", "3a", 0, 0, 0.133], ["Ca", "3a", 0, 0, 0.5221], ["Pt", "3a", 0, 0, 0.3175], ["Pt", "3a", 0, 0, 0.8218], ["Pt", "9b", 0.1615, 0.8385, 0.4061], ["Pt", "9b", 0.1673, 0.8327, 0.9026], ["As", "3a", 0, 0, 0.6704]], "relaxed_in": "r²SCAN", "starting_structure": "a calculated one from the Alexandria database"}, "ground_state": {"method": "r²SCAN", "program": "dft", "energy_above_hull_meV_per_atom": 65, "magnetic_order": "none"}, "notes_on_the_results": {"notes": ["The free electrons' plasma energy is 2.94 eV (3.1 across c and 2.7 along c). The plasmon is given for light polarised across c, where the crystal conducts best. That polarisation's ε₁ first rises through zero at 2.11 eV, but with an ε₂ of 18 that is too damped to count as a plasmon. That polarisation has no plasmon up to 24 eV.", "For light polarised across c, the ε₂ of the transitions between bands is already over 1 at 0.3 eV, the lowest energy that is looked at, so no onset is given.", "At 633 nm, by axis, ε is −2.2 + 18i across c and 1.4 + 25i along c.", "The absorption of a small sphere of it in water has no strong, clear peak between 0.5 and 5 eV, but rises to 79 μm² per μm³ by 5 eV. The sphere's plasmon needs ε₁ near −3.5 and a small ε₂.", "From 1.23 eV to 2.24 eV, ε₁ is negative for one polarisation and positive for another, and that is the widest of several such stretches. But to count as hyperbolic it has to be larger in size than ε₂ in both, and no such range is 0.05 eV wide. Within that stretch it comes nearest at 1.43 eV, where ε is −4.7 + 21i across c and 5.0 + 23i along c."]}, "run_times": {"this_property": ["r²SCAN single point with independent-particle optics (12 atoms, 256 k-points, 217 bands, k·p interpolation between the k-points): 2.4 min on 4 vCPUs (AMD EPYC)."]}}